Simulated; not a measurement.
{"formula": "NbCuSi", "space_group": "P4/nmm", "property": "Bader charges", "method": {"name": "r²SCAN, with Bader's analysis of the density", "program": "our DFT code", "known_error": "In our tests on over 100 crystals, our DFT code's and VASP's mean charges of an element differed by 0.01 e in the median, and by about 0.3 e at most, in perchlorates, where our DFT code's match a calculation with all the electrons."}, "notes": ["A Bader charge is not an oxidation state: in a salt it's usually smaller, and in an alloy it also counts how the atoms share the space.", "Our own script averages the atoms' charges, and gives any maximum of the density on a bond between two like atoms of a non-metal or metalloid to those atoms.", "Electrons between the atoms, as in an electride, count as an atom's unless the density has a maximum there."], "structure": {"origin_choice": 2, "cell": {"a": 3.561, "c": 6.589}, "sites": [["Nb", "2c", 0.25, 0.25, 0.3625], ["Cu", "2a", 0.75, 0.25, 0], ["Si", "2c", 0.25, 0.25, 0.7597]], "relaxed_in": "r²SCAN", "starting_structure": "a calculated one from the Open Quantum Materials Database"}, "values": {"mean_charges_e": {"Nb": 0.95, "Cu": -0.24, "Si": -0.7}, "mean_basin_volumes_Å3": {"Nb": 14.8, "Cu": 11.7, "Si": 15.3}}, "ground_state": {"method": "r²SCAN", "program": "our DFT code", "energy_above_hull_meV_per_atom": 0, "magnetic_order": "none"}, "run_times": {"this_property": ["Our DFT code, r²SCAN single point with Bader charges (6 atoms, 980 k-points): 16 s on 4 vCPUs (AMD EPYC)."]}}